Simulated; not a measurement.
{"formula": "Nb2O5", "space_group": "C2/c", "property": "a dopant's or impurity's charge states, levels and formation energy", "of": {"defect": "Ir on Nb's site"}, "series": ["Guests on Nb's site in Nb2O5 (C2/c)", "Ir on Nb's site in different crystals"], "results": {"r²SCAN": {"method": {"name": "r²SCAN supercell at one k-point, searched from several starting structures in PBEsol, corrected for its size, and set against HSE06's band edges", "program": "VASP 6.6.1 for the supercells and the alignment of the band edges, and our DFT code for the host's permittivities, gap in HSE06 and competing phases, with our own scripts for the search, the relaxations and the size correction", "known_error": "As it's run here, against 33 measured levels of 4d and 5d metals on a site (21 in Si or Ge), this method was 0.18 eV off on average, or 14% of the gap (35% at worst), and mostly too high, where guessing mid-gap is 26% off. Any that it didn't find in the gap (5) count as at its edge. That passed our mark. The tests of the method as it's run here weren't blind: the calculation, and our rules for which values count, were refined after results on those cases had been seen, though nothing was fitted to them. Formation energies were checked only for 8 interstitial 3d metals in Si, and were 0.43 eV (16%) from measured ones on average, and mostly too low.", "formation_energies": "They are VASP's, all raised by 0.41 eV, which is our DFT code's difference from it on single points at a charge of 0, each with its own elements. That is because VASP's PAW files here are lighter. The codes' difference can change with the guest's valence and bonds, so at another charge most of that shift may not apply."}, "values": {"host_band_gap_in_HSE06_eV": 4.06, "stable_charges": [4, 3, 2, 1, 0, -1, -2], "further_charges_may_be_stable": true, "transition_levels": [{"charges": "+4/+3", "below_conduction_band_eV": 3.34}, {"charges": "+3/+2", "above_valence_band_eV": 1.01, "below_conduction_band_eV": 3.05}, {"charges": "+2/+1", "above_valence_band_eV": 1.18, "below_conduction_band_eV": 2.88}, {"charges": "+1/0", "above_valence_band_eV": 1.93, "below_conduction_band_eV": 2.13}, {"charges": "0/-1", "above_valence_band_eV": 2.36, "below_conduction_band_eV": 1.7}, {"charges": "-1/-2", "above_valence_band_eV": 2.57, "below_conduction_band_eV": 1.49}], "formation_energy_with_fermi_level_at_valence_band_top_eV": {"+3": -2.64, "+2": -1.63, "0": 1.48, "-1": 3.84, "-2": 6.41}, "formation_energy_with_fermi_level_in_mid_gap_eV": 1.48, "growth_for_these_energies": {"favours_the_defect": "most", "chemical_potentials_from_elements_at_0_K_eV": {"Ir": -0.66, "Nb": -7.36}, "in_equilibrium_with": ["O₂ gas at 1000 K and 1 bar", "solid IrO₂ from the Materials Project"]}, "unpaired_electrons": {"+4": 0, "+3": 1, "+2": 2, "+1": 3, "0": 2, "-1": 1, "-2": 0}, "capture_of_a_carrier": {"charge_before": 1, "captures": "electron", "zero_phonon_line_eV": 2.13, "relaxation_energy_eV": 0.6, "mean_phonon_energy_meV": 80, "huang_rhys_factor": 7.6, "classical_barrier_to_nonradiative_capture_eV": 0.96, "emission_peak_if_radiative_eV": 1.53, "emission_width_at_300_K_eV": 0.54}}, "bader_charges": {"method": "Bader's partition of r²SCAN's density in our DFT code, on VASP's structures and spins, in units of e. They are usually much smaller than formal charges.", "by_the_cell's_charge": {"+4": {"guest": 2.69, "atom_that_it_replaces": 2.88, "nearest_neighbours": [{"element": "O", "count": 6, "mean_charge": -0.85, "in_the_perfect_crystal": -1.17}]}, "+3": {"guest": 2.58, "atom_that_it_replaces": 2.88, "nearest_neighbours": [{"element": "O", "count": 6, "mean_charge": -0.89, "in_the_perfect_crystal": -1.17}]}, "+2": {"guest": 2.47, "atom_that_it_replaces": 2.88, "nearest_neighbours": [{"element": "O", "count": 6, "mean_charge": -0.95, "in_the_perfect_crystal": -1.17}]}, "+1": {"guest": 2.33, "atom_that_it_replaces": 2.88, "nearest_neighbours": [{"element": "O", "count": 6, "mean_charge": -1.0, "in_the_perfect_crystal": -1.17}]}, "0": {"guest": 2.15, "atom_that_it_replaces": 2.88, "nearest_neighbours": [{"element": "O", "count": 6, "mean_charge": -1.04, "in_the_perfect_crystal": -1.17}]}, "−1": {"guest": 1.96, "atom_that_it_replaces": 2.88, "nearest_neighbours": [{"element": "O", "count": 6, "mean_charge": -1.07, "in_the_perfect_crystal": -1.17}]}, "−2": {"guest": 1.73, "atom_that_it_replaces": 2.88, "nearest_neighbours": [{"element": "O", "count": 6, "mean_charge": -1.08, "in_the_perfect_crystal": -1.17}]}}}, "second_code": {"method": "Our DFT code repeated the stable states in r²SCAN as single points on VASP's structures and spins, with its own PAW files and its own energies of the elements. It then searched each for a lower electronic state, with the spin free and the atoms held. The structures, the band edges, any change in a larger supercell and any hydrogen-like estimate are taken from the first calculation, so those aren't checked.", "levels_above_valence_band": {"(+4/+3)": {"difference_as_percent_of_the_gap": 0.6}, "(+3/+2)": {"VASP_eV": 1.01, "dft_eV": 1.05, "difference_as_percent_of_the_gap": 1.0}, "(+2/+1)": {"VASP_eV": 1.18, "dft_eV": 1.21, "difference_as_percent_of_the_gap": 0.7}, "(+1/0)": {"VASP_eV": 1.93, "dft_eV": 1.92, "difference_as_percent_of_the_gap": -0.4}, "(0/−1)": {"VASP_eV": 2.36, "dft_eV": 2.36, "difference_as_percent_of_the_gap": 0.0}, "(−1/−2)": {"VASP_eV": 2.57, "dft_eV": 2.56, "difference_as_percent_of_the_gap": -0.2}}, "formation_energy_from_the_elements_in_mid_gap": {"VASP_eV": 7.77, "dft_eV": 8.19, "difference_as_percent": 5.4}, "search_by_charge": {"+4": "It found no state more than 0.05 eV lower.", "+3": "It found no state more than 0.05 eV lower.", "+2": "It found no state more than 0.05 eV lower.", "+1": "It found no state more than 0.05 eV lower.", "0": "It found no state more than 0.05 eV lower.", "−1": "It found no state more than 0.05 eV lower.", "−2": "It found no state more than 0.05 eV lower."}}, "g0w0": {"method": "Our DFT code ran G₀W₀ from r²SCAN, without spin–orbit coupling, on the host's own cell, with a k-mesh of 3×3×3, and on the defect's closed shells, with the supercell's 70 sites and one k-point. A closed shell's quasiparticle gives the level with the atoms held, and our own code corrects that for the cell's size, taking its charge as a point. VASP's energy of the relaxation that follows is added where an electron leaves, and subtracted where one arrives. A level that takes several electrons at once is the mean of its steps. These levels weren't converged in the cell's size or checked against measurements, and a d or f level can depend strongly on the functional from which G₀W₀ starts.", "host's_gap_eV": 4.08, "levels": {"(+4/+3)": {"r²SCAN's_level_as_percent_of_HSE06's_gap": 18, "doubt": "Our DFT code warned of this quasiparticle, or it mixes several of r²SCAN's orbitals.", "as_percent_of_its_gap": 12, "steps": [{"from_charge": 4, "to_charge": 3, "G₀W₀'s_level_with_the_atoms_held_eV": 0.88, "r²SCAN's_relaxation_energy_eV": 0.39}]}, "(−1/−2)": {"r²SCAN's_level_as_percent_of_HSE06's_gap": 63, "G₀W₀'s_level_above_its_valence_band_eV": 2.47, "as_percent_of_its_gap": 61, "steps": [{"from_charge": -2, "to_charge": -1, "G₀W₀'s_level_with_the_atoms_held_eV": 2.04, "r²SCAN's_relaxation_energy_eV": 0.43}]}}}}, "HSE06": {"method": {"name": "HSE06 supercell at one k-point, with the atoms relaxed from where r²SCAN left them after a search in PBEsol, and also from where the other hybrid did, and from its own state with a further hole, and corrected for its size", "program": "Our DFT code, after the semilocal runs in VASP 6.6.1, with our own scripts for the search, the relaxations and the size correction", "known_error": "As it's run here, against 33 measured levels of 4d and 5d metals on a site (21 in Si or Ge), this method was 0.12 eV off on average, or 10% of the gap (32% at worst), and mostly too high, where guessing mid-gap is 26% off. Any that it didn't find in the gap (6) count as at its edge. That passed our mark. The tests of the method as it's run here weren't blind: the calculation, and our rules for which values count, were refined after results on those cases had been seen, though nothing was fitted to them."}, "values": {"host_band_gap_eV": 4.08, "stable_charges": [4, 3, 2, 1, 0, -1, -2], "transition_levels": [{"charges": "+4/+3", "below_conduction_band_eV": 3.64}, {"charges": "+3/+2", "above_valence_band_eV": 0.81, "below_conduction_band_eV": 3.27}, {"charges": "+2/+1", "above_valence_band_eV": 0.88, "below_conduction_band_eV": 3.2}, {"charges": "+1/0", "above_valence_band_eV": 1.64, "below_conduction_band_eV": 2.44}, {"charges": "0/-1", "above_valence_band_eV": 2.26, "below_conduction_band_eV": 1.82}, {"charges": "-1/-2", "above_valence_band_eV": 2.45, "below_conduction_band_eV": 1.64}], "capture_of_a_carrier": {"charge_before": -1, "captures": "hole", "zero_phonon_line_eV": 2.26, "relaxation_energy_eV": 0.96, "mean_phonon_energy_meV": 72, "huang_rhys_factor": 13.4, "classical_barrier_to_nonradiative_capture_eV": 0.44, "emission_peak_if_radiative_eV": 1.3, "emission_width_at_300_K_eV": 0.66}}}, "DD-RSH-CAM": {"method": {"name": "DD-RSH-CAM supercell at one k-point, with the atoms relaxed from where r²SCAN left them after a search in PBEsol, and also from where the other hybrid did, and corrected for its size", "program": "Our DFT code, after the semilocal runs in VASP 6.6.1, with our own scripts for the search, the relaxations and the size correction", "known_error": "As it's run here, against 31 measured levels of 4d and 5d metals on a site (21 in Si or Ge), this method was 0.17 eV off on average, or 13% of the gap (32% at worst), and mostly too high, where guessing mid-gap is 25% off. Any that it didn't find in the gap (6) count as at its edge. That passed our mark. It gave no value for 2 more. The tests of the method as it's run here weren't blind: the calculation, and our rules for which values count, were refined after results on those cases had been seen, though nothing was fitted to them."}, "values": {"host_band_gap_eV": 4.82, "stable_charges": [3, 2, 1, 0, -1, -2], "transition_levels": [{"charges": "+3/+2", "above_valence_band_eV": 1.45, "below_conduction_band_eV": 3.37}, {"charges": "+2/+1", "above_valence_band_eV": 1.54, "below_conduction_band_eV": 3.28}, {"charges": "+1/0", "above_valence_band_eV": 2.04, "below_conduction_band_eV": 2.78}, {"charges": "0/-1", "above_valence_band_eV": 2.78, "below_conduction_band_eV": 2.03}, {"charges": "-1/-2", "above_valence_band_eV": 2.81, "below_conduction_band_eV": 2.01}], "capture_of_a_carrier": {"charge_before": 1, "captures": "electron", "zero_phonon_line_eV": 2.78, "relaxation_energy_eV": 0.92, "mean_phonon_energy_meV": 78, "huang_rhys_factor": 11.7, "classical_barrier_to_nonradiative_capture_eV": 0.95, "emission_peak_if_radiative_eV": 1.86, "emission_width_at_300_K_eV": 0.66}}}}, "formation_energy_from_the_elements_in_mid_gap": {"about": "The guest comes from its element at 0 K, and any atom that it replaces returns to its own, so no compound limits their chemical potentials. The Fermi level is in the middle of HSE06's gap, and each method has its own lowest charge there. The elements have r²SCAN's structures and magnetic orders in each method, but for weak moments and moves worth under 0.05 eV, and any change that r²SCAN found in a larger supercell is added in each, unless the notes on HSE06 say otherwise. Unless it's noted otherwise, the r²SCAN and rev-vdW-DF2 values are VASP's, shifted by our DFT code's difference from it on single points in r²SCAN. The HSE06 value comes from the same code and supercells as its levels, with no dispersion forces. The rev-vdW-DF2 value comes from single points in VASP on r²SCAN's structures and spins, at each charge within 0.5 eV of the lowest in r²SCAN. HSE06's and rev-vdW-DF2's formation energies haven't been checked against measurements. HSE06's value rests on elemental Ir and Nb, and a hybrid is poorly suited to a metal with partly filled d bands. The shift of VASP's values is 0.41 eV upwards.", "r²SCAN": {"program": "VASP, shifted towards our DFT code", "charge": 0, "energy_eV": 8.19}, "HSE06": {"program": "our DFT code", "charge": 0, "energy_eV": 8.23, "by_charge_with_fermi_level_at_valence_band_top_eV": {"+3": 4.89, "+2": 5.7, "+1": 6.58, "0": 8.23, "−1": 10.49, "−2": 12.94}}, "rev-vdW-DF2": {"program": "VASP, shifted towards our DFT code", "charge": 0, "energy_eV": 7.96}}, "explaining_quantities": {"about": "These are for the first supercell, and the charges that came out stable, except those whose energy is only an estimate. Each functional relaxes from the last one's structure, and stops once it's predicted to gain under 8 meV more (16 in r²SCAN, after its first step), so distances may be a few hundredths of an Å off its own minimum, or still the last one's. One k-point can split bonds that should be equal, by as much as 6% for a soft centre in a narrow gap, and so a splitting of that size doesn't show a real distortion. A guest's move off its site may be false too. Orbitals are Kohn–Sham ones at the supercell's one k-point, which misses the band edges, and count from that functional's own valence-band top with no correction for the cell's charge, so they aren't transition levels. The nearest atoms needn't all be bonded.", "host_band_edges_on_r²SCAN's_structure_with_the_mean_potentials_aligned": {"r²SCAN": {"valence_band_top_eV": 0.0, "conduction_band_bottom_eV": 3.01}, "HSE06": {"valence_band_top_eV": -0.7}}, "host_static_permittivity_in_r²SCAN_principal_values": [17.1, 30.3, 58.0], "r²SCAN": {"moments_and_shares": "within VASP's atomic spheres", "nearest_atoms_of_the_replaced_atom_Å": {"O": [1.82, 1.93, 1.96, 2.06, 2.13, 2.23]}, "by_charge": {"+4": {"nearest_atoms_Å": {"O": [1.78, 1.82, 1.84, 1.87, 1.94, 1.96]}, "guest_off_its_site_Å": 0.22, "largest_move_of_a_host_atom_Å": 0.25, "the_cell's_moment_μB": 0, "highest_filled_orbital": {"eV": -0.06, "percent_on_the_guest": 1}, "lowest_empty_orbital": {"eV": 0.43, "percent_on_the_guest": 35}}, "+3": {"nearest_atoms_Å": {"O": [1.81, 1.82, 1.86, 1.87, 1.96, 1.99]}, "guest_off_its_site_Å": 0.21, "largest_move_of_a_host_atom_Å": 0.25, "the_cell's_moment_μB": 1, "moment_on_the_guest_μB": 0.36, "highest_filled_orbital": {"eV": 0.12, "percent_on_the_guest": 30}, "lowest_empty_orbital": {"eV": 0.6, "percent_on_the_guest": 39}}, "+2": {"nearest_atoms_Å": {"O": [1.8, 1.88, 1.9, 1.91, 1.98, 1.99]}, "guest_off_its_site_Å": 0.19, "largest_move_of_a_host_atom_Å": 0.16, "the_cell's_moment_μB": 2, "moment_on_the_guest_μB": 0.86, "highest_filled_orbital": {"eV": 0.31, "percent_on_the_guest": 35}, "lowest_empty_orbital": {"eV": 0.68, "percent_on_the_guest": 41}}, "+1": {"nearest_atoms_Å": {"O": [1.82, 1.91, 1.93, 1.95, 1.98, 2.03]}, "guest_off_its_site_Å": 0.17, "largest_move_of_a_host_atom_Å": 0.11, "the_cell's_moment_μB": 3, "moment_on_the_guest_μB": 1.37, "highest_filled_orbital": {"percent_on_the_guest": 39}, "lowest_empty_orbital": {"eV": 1.44, "percent_on_the_guest": 49}}, "0": {"no_atom_moved_in_this_functional": true, "nearest_atoms_Å": {"O": [1.83, 1.95, 1.96, 2.01, 2.01, 2.02]}, "guest_off_its_site_Å": 0.18, "largest_move_of_a_host_atom_Å": 0.1, "the_cell's_moment_μB": 2, "moment_on_the_guest_μB": 1.02, "highest_filled_orbital": {"eV": 1.16, "percent_on_the_guest": 52}, "lowest_empty_orbital": {"eV": 1.83, "percent_on_the_guest": 51}}, "-1": {"nearest_atoms_Å": {"O": [1.93, 1.95, 1.98, 2.0, 2.01, 2.04]}, "guest_off_its_site_Å": 0.22, "largest_move_of_a_host_atom_Å": 0.18, "the_cell's_moment_μB": 1, "moment_on_the_guest_μB": 0.6, "highest_filled_orbital": {"eV": 1.37, "percent_on_the_guest": 57}, "lowest_empty_orbital": {"eV": 1.87, "percent_on_the_guest": 56}}, "-2": {"nearest_atoms_Å": {"O": [1.97, 1.97, 1.99, 2.02, 2.06, 2.07]}, "guest_off_its_site_Å": 0.23, "largest_move_of_a_host_atom_Å": 0.23, "the_cell's_moment_μB": 0, "highest_filled_orbital": {"eV": 1.7, "percent_on_the_guest": 60}, "lowest_empty_orbital": {"eV": 3.08, "percent_on_the_guest": 1}}}}, "HSE06": {"moments_and_shares": "Hirshfeld's and Voronoi's, in our DFT code", "nearest_atoms_of_the_replaced_atom_Å": {"O": [1.78, 1.91, 1.94, 2.07, 2.12]}, "by_charge": {"+4": {"nearest_atoms_Å": {"O": [1.76, 1.77, 1.8, 1.84, 1.96, 1.99]}, "guest_off_its_site_Å": 0.26, "largest_move_of_a_host_atom_Å": 0.36, "the_cell's_moment_μB": 0, "highest_filled_orbital": {"eV": -0.08, "percent_on_the_guest": 0}, "lowest_empty_orbital": {"eV": 1.6, "percent_on_the_guest": 35}}, "+3": {"nearest_atoms_Å": {"O": [1.76, 1.76, 1.76, 1.85, 2.03, 2.05]}, "guest_off_its_site_Å": 0.24, "largest_move_of_a_host_atom_Å": 0.4, "the_cell's_moment_μB": 1, "moment_on_the_guest_μB": 0.35, "highest_filled_orbital": {"eV": -0.07, "percent_on_the_guest": 12}, "lowest_empty_orbital": {"eV": 1.81, "percent_on_the_guest": 34}}, "+2": {"nearest_atoms_Å": {"O": [1.78, 1.85, 1.87, 1.91, 1.96, 2.01]}, "guest_off_its_site_Å": 0.21, "largest_move_of_a_host_atom_Å": 0.2, "the_cell's_moment_μB": 2, "moment_on_the_guest_μB": 0.99, "highest_filled_orbital": {"eV": 0.16, "percent_on_the_guest": 28}, "lowest_empty_orbital": {"eV": 1.89, "percent_on_the_guest": 26}}, "+1": {"nearest_atoms_Å": {"O": [1.79, 1.9, 1.91, 1.95, 1.98, 2.02]}, "guest_off_its_site_Å": 0.17, "largest_move_of_a_host_atom_Å": 0.12, "the_cell's_moment_μB": 3, "moment_on_the_guest_μB": 1.42, "highest_filled_orbital": {"eV": 0.32, "percent_on_the_guest": 31}, "lowest_empty_orbital": {"eV": 2.45, "percent_on_the_guest": 42}}, "0": {"nearest_atoms_Å": {"O": [1.78, 1.96, 1.98, 2.02, 2.02, 2.04]}, "guest_off_its_site_Å": 0.19, "largest_move_of_a_host_atom_Å": 0.11, "the_cell's_moment_μB": 2, "moment_on_the_guest_μB": 1.03, "highest_filled_orbital": {"eV": 0.93, "percent_on_the_guest": 42}, "lowest_empty_orbital": {"eV": 3.07, "percent_on_the_guest": 42}}, "-1": {"nearest_atoms_Å": {"O": [1.9, 1.95, 2.01, 2.02, 2.03, 2.04]}, "guest_off_its_site_Å": 0.22, "largest_move_of_a_host_atom_Å": 0.17, "the_cell's_moment_μB": 1, "moment_on_the_guest_μB": 0.63, "highest_filled_orbital": {"eV": 1.26, "percent_on_the_guest": 47}, "lowest_empty_orbital": {"eV": 3.04, "percent_on_the_guest": 49}}, "-2": {"nearest_atoms_Å": {"O": [1.97, 1.98, 2.01, 2.04, 2.07, 2.09]}, "guest_off_its_site_Å": 0.24, "largest_move_of_a_host_atom_Å": 0.23, "the_cell's_moment_μB": 0, "highest_filled_orbital": {"eV": 1.69, "percent_on_the_guest": 53}, "lowest_empty_orbital": {"eV": 4.25, "percent_on_the_guest": 0}}}}, "DD-RSH-CAM": {"moments_and_shares": "Hirshfeld's and Voronoi's, in our DFT code", "nearest_atoms_of_the_replaced_atom_Å": {"O": [1.77, 1.9, 1.94, 2.06, 2.12]}, "by_charge": {"+3": {"nearest_atoms_Å": {"O": [1.76, 1.89, 1.92, 1.95, 1.99, 2.01]}, "guest_off_its_site_Å": 0.21, "largest_move_of_a_host_atom_Å": 0.32, "the_cell's_moment_μB": 3, "moment_on_the_guest_μB": 1.06, "highest_filled_orbital": {"eV": 0.04, "percent_on_the_guest": 26}, "lowest_empty_orbital": {"eV": 3.47, "percent_on_the_guest": 10}}, "+2": {"nearest_atoms_Å": {"O": [1.84, 1.84, 1.91, 1.94, 1.98, 2.0]}, "guest_off_its_site_Å": 0.22, "largest_move_of_a_host_atom_Å": 0.2, "the_cell's_moment_μB": 4, "moment_on_the_guest_μB": 1.33, "highest_filled_orbital": {"eV": 0.13, "percent_on_the_guest": 6}, "lowest_empty_orbital": {"eV": 3.4, "percent_on_the_guest": 36}}, "+1": {"nearest_atoms_Å": {"O": [1.76, 1.89, 1.92, 1.95, 1.99, 2.01]}, "guest_off_its_site_Å": 0.18, "largest_move_of_a_host_atom_Å": 0.17, "the_cell's_moment_μB": 3, "moment_on_the_guest_μB": 1.38, "highest_filled_orbital": {"eV": 0.2, "percent_on_the_guest": 5}, "lowest_empty_orbital": {"eV": 3.33, "percent_on_the_guest": 40}}, "0": {"nearest_atoms_Å": {"O": [1.76, 1.95, 1.99, 2.02, 2.02, 2.06]}, "guest_off_its_site_Å": 0.2, "largest_move_of_a_host_atom_Å": 0.14, "the_cell's_moment_μB": 2, "moment_on_the_guest_μB": 1.0, "highest_filled_orbital": {"eV": 0.85, "percent_on_the_guest": 41}, "lowest_empty_orbital": {"eV": 4.06, "percent_on_the_guest": 40}}, "-1": {"nearest_atoms_Å": {"O": [1.89, 1.95, 2.02, 2.03, 2.03, 2.04]}, "guest_off_its_site_Å": 0.21, "largest_move_of_a_host_atom_Å": 0.16, "the_cell's_moment_μB": 1, "moment_on_the_guest_μB": 0.67, "highest_filled_orbital": {"eV": 1.2, "percent_on_the_guest": 45}, "lowest_empty_orbital": {"eV": 3.89, "percent_on_the_guest": 49}}, "-2": {"nearest_atoms_Å": {"O": [1.96, 1.97, 2.02, 2.04, 2.07, 2.11]}, "guest_off_its_site_Å": 0.24, "largest_move_of_a_host_atom_Å": 0.24, "the_cell's_moment_μB": 0, "highest_filled_orbital": {"eV": 1.6, "percent_on_the_guest": 53}, "lowest_empty_orbital": {"eV": 5.01, "percent_on_the_guest": 0}}}}}, "structure": {"host": {"relaxed_in": "r²SCAN", "relaxed_by": "our DFT code", "cell": {"a": 12.795, "b": 4.893, "c": 5.577, "beta": 104.55}, "sites": [["Nb", "8f", 0.1403, 0.2423, 0.2512], ["O", "4e", 0, 0.1056, 0.25], ["O", "8f", 0.1099, 0.4453, 0.9734], ["O", "8f", 0.2055, 0.07, 0.6279]], "starting_structure": "a measured one from the Crystallography Open Database"}, "defect_in_r²SCAN": {"supercell_vectors_Å": [[6.397, -7.339, 0.03], [-7.823, -2.446, 5.362], [-4.971, -7.339, -5.421]], "the_16_nearest_atoms_from_the_guest_by_charge_Å": {"+4": [["O", -0.06, 0.87, -1.55], ["O", -1.68, -0.71, -0.15], ["O", 0.86, -1.45, -0.73], ["O", -0.73, 1.44, 0.94], ["O", 1.71, 0.8, 0.43], ["O", 0.25, -0.83, 1.75], ["Nb", 2.16, 0.01, 2.56], ["O", 2.72, -1.5, 1.32], ["O", -2.76, 1.4, -1.4], ["O", 0.94, 3.21, -0.85], ["O", -1.09, -1.68, -2.87], ["O", 2.4, 1.52, -2.19], ["O", -0.73, -3.39, 0.95], ["O", 1.07, 1.54, 3.14], ["Nb", -0.8, -2.5, 2.55], ["Nb", -3.68, -0.02, -0.23]], "+3": [["O", -0.11, 0.87, -1.58], ["O", 0.85, -1.44, -0.72], ["O", -0.73, 1.43, 0.96], ["O", -1.73, -0.71, -0.15], ["O", 1.72, 0.81, 0.46], ["O", 0.24, -0.85, 1.79], ["Nb", 2.14, 0.01, 2.55], ["O", 2.74, -1.51, 1.34], ["O", 0.94, 3.23, -0.84], ["O", -2.85, 1.46, -1.38], ["O", -1.1, -1.69, -2.87], ["O", 2.41, 1.53, -2.2], ["Nb", -0.79, -2.48, 2.52], ["O", -0.76, -3.41, 0.96], ["Nb", -3.63, -0.06, -0.22], ["O", 1.06, 1.54, 3.15]], "+2": [["O", -0.08, 0.88, -1.57], ["O", 0.86, -1.49, -0.75], ["O", -1.75, -0.72, -0.14], ["O", -0.77, 1.46, 0.97], ["O", 1.72, 0.84, 0.48], ["O", 0.22, -0.83, 1.79], ["Nb", 2.11, 0.04, 2.58], ["O", 2.73, -1.49, 1.38], ["O", 0.93, 3.27, -0.81], ["O", -2.89, 1.48, -1.35], ["O", -1.15, -1.67, -2.87], ["O", 2.41, 1.56, -2.17], ["Nb", -3.61, -0.06, -0.18], ["Nb", -0.81, -2.45, 2.53], ["O", -0.79, -3.4, 0.99], ["Nb", -0.77, 2.51, 2.58]], "+1": [["O", -0.09, 0.89, -1.59], ["O", -1.76, -0.72, -0.14], ["O", 0.9, -1.52, -0.77], ["O", -0.77, 1.5, 0.99], ["O", 1.72, 0.84, 0.49], ["O", 0.23, -0.83, 1.84], ["Nb", 2.09, 0.05, 2.59], ["O", 2.75, -1.48, 1.4], ["O", 0.93, 3.29, -0.79], ["O", -1.16, -1.66, -2.87], ["O", -2.9, 1.5, -1.33], ["Nb", -3.59, -0.06, -0.16], ["Nb", -0.79, -2.42, 2.54], ["O", 2.42, 1.57, -2.16], ["O", -0.8, -3.4, 1.02], ["Nb", -0.78, 2.5, 2.56]], "0": [["O", -0.06, 0.88, -1.6], ["O", -1.79, -0.76, -0.16], ["O", -0.79, 1.49, 0.99], ["O", 1.76, 0.84, 0.5], ["O", 0.93, -1.59, -0.81], ["O", 0.21, -0.85, 1.82], ["Nb", 2.07, 0.03, 2.58], ["O", 2.73, -1.5, 1.4], ["O", 0.92, 3.27, -0.78], ["O", -2.91, 1.47, -1.33], ["O", -1.17, -1.67, -2.88], ["Nb", -3.56, -0.1, -0.17], ["O", 2.44, 1.56, -2.16], ["Nb", -0.79, -2.45, 2.54], ["Nb", -0.79, 2.47, 2.55], ["Nb", 2.69, -2.48, -0.14]], "-1": [["O", -0.07, 0.93, -1.69], ["O", -0.8, 1.49, 0.97], ["O", -1.84, -0.72, -0.21], ["O", 0.91, -1.57, -0.84], ["O", 1.75, 0.87, 0.47], ["O", 0.21, -0.85, 1.84], ["Nb", 2.03, 0.05, 2.55], ["O", 2.71, -1.48, 1.37], ["O", 0.91, 3.31, -0.81], ["O", -1.2, -1.67, -2.91], ["Nb", -3.57, -0.1, -0.22], ["O", -2.95, 1.5, -1.37], ["Nb", -0.81, -2.44, 2.51], ["Nb", 2.67, -2.47, -0.16], ["Nb", -0.85, 2.5, 2.52], ["Nb", 2.74, 2.41, -0.17]], "-2": [["O", -0.8, 1.51, 0.98], ["O", -0.07, 0.95, -1.72], ["O", -1.84, -0.72, -0.23], ["O", 1.76, 0.89, 0.44], ["O", 0.96, -1.59, -0.89], ["O", 0.22, -0.85, 1.87], ["Nb", 2.01, 0.06, 2.53], ["O", 2.73, -1.47, 1.34], ["O", 0.92, 3.32, -0.83], ["Nb", -3.56, -0.09, -0.26], ["Nb", -0.8, -2.43, 2.49], ["O", -1.19, -1.65, -2.94], ["O", -2.94, 1.51, -1.39], ["Nb", 2.65, -2.44, -0.2], ["Nb", -0.86, 2.51, 2.49], ["O", -0.84, -3.4, 0.97]]}}}, "notes": {"on all the methods": ["Charges from +4 to −4 were calculated, in a supercell of 70 atoms whose images lie 9.7 Å apart. There, at one mean-value k-point, away from Γ, VASP relaxed 138 defect structures with PBEsol, and then, with r²SCAN, the best at each charge that the defect held. A relaxation stops, often at its first step in the second functional, once it is predicted to gain under 4 meV more in the first or 8 meV in the second (16 after its first step), and that gain is counted. One that runs out of steps may have up to 50 meV left. The size correction (after Kumagai and Oba) uses a static permittivity of 17 to 58 by axis. Of the structures in PBEsol, 44 began from random distortions, at charges of +4, +3, +2, +1, 0, −1 and −2. Where PBEsol left other forms near the best there, the lowest few were relaxed in r²SCAN too. That stage found no clearly lower state that is counted.", "With r²SCAN, VASP also ran the states that are stable or nearly so in a larger supercell, of 168 atoms whose images lie 12.8 Å apart, but not every run there finished and came to rest. So they all keep the first cell's energies.", "Only the nearest neighbours are listed, so longer bonds may be left out.", "Every value leaves out spin–orbit coupling, which in r²SCAN hardly changes the host's gap. It is strong in the 5d shell of Ir, so any level or spin that involves that shell is less sure.", "The host was relaxed with its symmetry kept. On a coarser k-mesh that both codes took, VASP's gap with the supercell's PAW files differs from our DFT code's in HSE06 by −0.085 eV (−2.1%), and in DD-RSH-CAM by −0.088 eV (−1.8%). The conduction-band bottom is set by our DFT code's gap, so depths below it from VASP's cells would change by as much against VASP's own.", "DD-RSH-CAM's share of exact exchange comes from the electronic permittivity in r²SCAN, and wasn't made self-consistent. Fitted to the screening in the random-phase approximation on r²SCAN's bands, its inverse range is 1.41 Å⁻¹.", "The search can still miss a lower structure. In 91 settled defects of a random sample, twelve further random starting structures at each charge that they held lowered the least energy at some Fermi level by over 0.1 eV in 11, in r²SCAN's first supercell. The median of those falls was 0.4 eV (17% of the gap), and the largest 1.9 eV. Counting unstable charges too, 27 of 424 states fell by over 0.1 eV. This record's values include no such further random structures.", "To scale any error here, 0.1 eV is 2.5% of this crystal's gap in HSE06. The tests and other runs of ours that the methods' notes cite mostly used earlier builds of the programs."], "on r²SCAN": ["Aligned by the mean electrostatic potential, HSE06's valence-band top lies 0.70 eV below r²SCAN's, and its conduction-band bottom 0.35 eV above r²SCAN's, whose gap is 3.01 eV with the supercell's settings. Unless it is said below, a deep level stays put while those edges move, so its depth changes by that edge's shift.", "At a charge of −2, it has 6 O at 1.97 to 2.07 Å, where Nb had 6 O at 1.80 to 2.22 Å. At a charge of −1, with one unpaired electron and 63% of the atoms' spin on one Ir, it has 6 O at 1.93 to 2.04 Å, where Nb had 6 O at 1.80 to 2.22 Å. At a charge of 0, with two unpaired electrons and 81% of the atoms' spin on one Ir and one O, it has 6 O at 1.83 to 2.02 Å, where Nb had 6 O at 1.80 to 2.22 Å. At a charge of +1, with three unpaired electrons and 70% of the atoms' spin on one Ir and one O, it has 6 O at 1.82 to 2.03 Å, where Nb had 6 O at 1.80 to 2.22 Å. At a charge of +2, with two unpaired electrons and 69% of the atoms' spin on one Ir and one O, it has 6 O at 1.80 to 1.99 Å, where Nb had 5 O at 1.80 to 2.13 Å.", "At a charge of +1 the defect can capture an electron from the conduction-band bottom, which frees 2.13 eV. The atoms then move, by 1.3 amu^½ Å in mass-weighted distance, and give 0.60 eV to phonons, so the emission peaks at 1.53 eV. Of that relaxation, 0.26 eV is the correction for the cell's size, mostly for the ions' polarisation beyond it. The motion and its forces are only those within the cell. By the forces that set off that motion, the phonons' mean energy is 80 meV, and so the Huang–Rhys factor is 7.6. That makes the band 0.52 eV wide at half its height in the cold, and 0.54 eV at 300 K. The two states' parabolas cross 0.96 eV up, which is the classical barrier to capture without light. Any error in HSE06's gap passes into these energies. Stiff modes rule the phonons' mean energy, so the Huang–Rhys factor is a lower bound. This isn't the light of a transition within Ir's own d or f shells, which wasn't calculated. In our tests of an earlier version of this method in GaN, emission peaks were 0.15 to 0.9 eV too low, or 4 to 26% of its gap.", "Where Ir has a partly filled d or f shell, its levels are less sure, since r²SCAN misplaces such a shell.", "O₂ is taken as no richer than at 1000 K and 1 bar, and all else is at 0 K. With the Fermi level less than 0.88 eV above the valence-band top, or less than 0.86 eV below the conduction-band bottom, its energy is below zero, so it would form until it had pushed the Fermi level back.", "The charges +2 and −1 are stable by 0.11 eV at most, which is within this method's error, so they may not all be stable. Its structure at a charge of +4 and +3 isn't described here, and may differ by bonds that are broken or made. In such a compound of Nb, HSE06's gap may be too wide as well as too narrow, and the levels' depths err with it. The edges' error also passes into the formation energies of charged states, and of those with a shallow or localised carrier.", "The chemical potentials rest on energies at 0 K in r²SCAN, by our DFT code, of the elements, the host and any competing phases, each relaxed within its symmetry and searched for lower magnetic states in small cells. Those phases were picked from lists of known and predicted crystals by earlier calculations and learned potentials' estimates, so one may have been missed. Unmeasured cells that seem to be only the host with a little of the guest weren't counted.", "No charge more positive than +4 was calculated, though it may reach one, so a level may be missing, and the formation energy too high."], "on HSE06": ["Our DFT code then relaxed the perfect cell and ten of the defect's structures in HSE06, on the same lattice. The perfect cell's atoms moved by up to 0.11 Å, which gained 1.05 eV, and the defect's structures were given the same moves beforehand. The valence-band top and the gap of 4.08 eV are HSE06's by our DFT code for the crystal's own cell, whose atoms were relaxed likewise, but on a k-mesh and with its symmetry kept. That widened the gap by 0.02 eV.", "At each structure's end our DFT code searched for a lower electronic state, with the net spin free. The atoms were held in that search, so it can miss a state that is lower only once they have moved. At a charge of +4 the state that counts is that search's, with opposed moments and no net spin, and lies 0.26 eV below the state with no net spin from which the search began, which is part of its gain on relaxing.", "At a charge of +3 the defect was also relaxed from the structure and spin that it first had in DD-RSH-CAM, which gave no clearly lower state that it holds tightly. At a charge of +2 the defect was also relaxed from the structure and spin that it first had in DD-RSH-CAM, which gave no clearly lower state that it holds tightly. At a charge of +1 the defect was also relaxed from this hybrid's state at a charge of 0, with a further hole put on another O nearby, which gave no clearly lower state with that hole trapped.", "As the Fermi level rises through the gap, the defect's charge goes from +4 to +3, then +2, then +1, then 0, then −1, then −2. (+4/+3) lies 0.45 eV above the valence-band top and 3.64 eV below the conduction-band bottom. (+3/+2) lies 0.81 eV above the valence-band top and 3.27 eV below the conduction-band bottom. (+2/+1) lies 0.88 eV above the valence-band top and 3.20 eV below the conduction-band bottom. (+1/0) lies 1.64 eV above the valence-band top and 2.44 eV below the conduction-band bottom. (0/−1) lies 2.26 eV above the valence-band top and 1.82 eV below the conduction-band bottom. (−1/−2) lies 2.45 eV above the valence-band top and 1.64 eV below the conduction-band bottom.", "Counting from the valence-band top, the study from r²SCAN's energies, in HSE06's gap of 4.06 eV on r²SCAN's structure, has (+4/+3) at 0.72 eV; (+3/+2) at 1.01 eV; (+2/+1) at 1.18 eV; (+1/0) at 1.93 eV; (0/−1) at 2.36 eV; (−1/−2) at 2.57 eV.", "At a charge of −2, it has 6 O at 1.97 to 2.09 Å, where Nb had 6 O at 1.76 to 2.22 Å. At a charge of −1, with one unpaired electron and 63% of the atoms' spin on one Ir, it has 6 O at 1.90 to 2.04 Å, where Nb had 6 O at 1.76 to 2.22 Å. At a charge of 0, with two unpaired electrons and 85% of the atoms' spin on one Ir and one O, it has 6 O at 1.78 to 2.04 Å, where Nb had 5 O at 1.76 to 2.13 Å. At a charge of +1, with three unpaired electrons and 71% of the atoms' spin on one Ir and one O, it has 6 O at 1.79 to 2.02 Å, where Nb had 6 O at 1.76 to 2.22 Å. At a charge of +2, with two unpaired electrons and 63% of the atoms' spin on one Ir and one O, it has 6 O at 1.78 to 2.01 Å, where Nb had 5 O at 1.76 to 2.13 Å.", "The defect's own relaxation in HSE06 gained 0.53 eV at +4, 0.22 eV at +3, 0.11 eV at +2, 0.04 eV at +1, 0.07 eV at 0, 0.07 eV at −1 and 0.14 eV at −2.", "At a charge of −1 the defect can capture a hole from the valence-band top, which frees 2.26 eV. The atoms then move, by 2.3 amu^½ Å in mass-weighted distance, and give 0.96 eV to phonons, so the emission peaks at 1.30 eV. Of that relaxation, 0.28 eV is the correction for the cell's size, mostly for the ions' polarisation beyond it. The motion and its forces are only those within the cell. By the forces that set off that motion, the phonons' mean energy is 72 meV, and so the Huang–Rhys factor is 13. That makes the band 0.62 eV wide at half its height in the cold, and 0.66 eV at 300 K. The two states' parabolas cross 0.44 eV up, which is the classical barrier to capture without light. Any error in HSE06's gap passes into these energies. Stiff modes rule the phonons' mean energy, so the Huang–Rhys factor is a lower bound. This isn't the light of a transition within Ir's own d or f shells, which wasn't calculated. This hybrid's light, as it's calculated here, wasn't checked against measurement.", "Where Ir has a partly filled d or f shell, its levels are less sure, since its starting structures and spins come from semilocal functionals, and a hybrid too can misplace such a shell.", "The charges +2 and −1 are stable by 0.10 eV at most, which is within this method's error, so they may not all be stable. In such a compound of Nb, HSE06's gap may be too wide as well as too narrow, and the levels' depths err with it.", "The search can miss holes that are trapped on separate anions, and the hybrid was given a further start for them only where its notes say so, on one choice of atoms. So a state with several holes may lie lower than any here, by some tenths of an eV or more, which would move or add levels on the valence band's side.", "A further hole began with its spin parallel to the others. "], "on DD-RSH-CAM": ["Our DFT code then relaxed the perfect cell and ten of the defect's structures in DD-RSH-CAM, on the same lattice. The perfect cell's atoms moved by up to 0.15 Å, which gained 1.88 eV, and the defect's structures were given the same moves beforehand. The valence-band top and the gap of 4.82 eV are DD-RSH-CAM's by our DFT code for the crystal's own cell, whose atoms were relaxed likewise, but on a k-mesh and with its symmetry kept. That hardly changed the gap. DD-RSH-CAM's share of exact exchange falls from 100% at short range to 18% at long range, which is the inverse of the crystal's electronic permittivity, and is half way between at 0.3 Å. Where a band edge is made of d levels whose shell isn't full, DD-RSH-CAM's gap can be far too wide: by 1 to 3 eV in the monoxides from MnO to NiO (Liu et al., 2020, J. Phys.: Condens. Matter 32, 015502). In our tests it is 0.7 eV too wide in TiO₂, whose shell is empty, and in LiCoO₂, whose cobalt has no moment, it is 6.5 eV where HSE06 gives 4.2.", "At each structure's end our DFT code searched for a lower electronic state, with the net spin free. The atoms were held in that search, so it can miss a state that is lower only once they have moved. At a charge of +4 it found a state 0.82 eV lower, with a net moment of 0.0 μB, which isn't counted, since the host's atoms take moments in it. At a charge of +3 the state that counts is that search's, with three unpaired electrons, and lies 0.17 eV below the state with one unpaired electron from which the search began, which is part of its gain on relaxing. At a charge of +2 the state that counts is that search's, with four unpaired electrons, and lies 0.10 eV below the state with two unpaired electrons from which the search began, which is part of its gain on relaxing.", "At a charge of +4 the defect was also relaxed from the structure and spin that it first had in HSE06, which gave no clearly lower state that it holds tightly. At a charge of +3 the defect was also relaxed from the structure and spin that it first had in HSE06, which gave no clearly lower state that it holds tightly. At a charge of +2 the defect was also relaxed from the structure and spin that it first had in HSE06, which gave no clearly lower state that it holds tightly.", "As the Fermi level rises through the gap, the defect's charge goes from +3 to +2, then +1, then 0, then −1, then −2. (+3/+2) lies 1.45 eV above the valence-band top and 3.37 eV below the conduction-band bottom. (+2/+1) lies 1.54 eV above the valence-band top and 3.28 eV below the conduction-band bottom. (+1/0) lies 2.04 eV above the valence-band top and 2.78 eV below the conduction-band bottom. (0/−1) lies 2.78 eV above the valence-band top and 2.03 eV below the conduction-band bottom. (−1/−2) lies 2.81 eV above the valence-band top and 2.01 eV below the conduction-band bottom.", "Counting from the valence-band top, the study from r²SCAN's energies, in HSE06's gap of 4.1 eV, has (+4/+3) at 0.72 eV; (+3/+2) at 1.01 eV; (+2/+1) at 1.18 eV; (+1/0) at 1.93 eV; (0/−1) at 2.36 eV; (−1/−2) at 2.57 eV. That puts (+4/+3) 3.34 eV, (+3/+2) 3.05 eV, (+2/+1) 2.88 eV, (+1/0) 2.13 eV, (0/−1) 1.70 eV and (−1/−2) 1.49 eV below HSE06's conduction-band bottom.", "At a charge of −2, it has 6 O at 1.96 to 2.11 Å, where Nb had 6 O at 1.75 to 2.21 Å. At a charge of −1, with one unpaired electron and 64% of the atoms' spin on one Ir, it has 6 O at 1.89 to 2.04 Å, where Nb had 6 O at 1.75 to 2.21 Å. At a charge of 0, with two unpaired electrons and 90% of the atoms' spin on one Ir and one O, it has 6 O at 1.76 to 2.06 Å, where Nb had 6 O at 1.75 to 2.21 Å. At a charge of +1, with three unpaired electrons and 74% of the atoms' spin on one Ir and one O, it has 6 O at 1.76 to 2.01 Å, where Nb had 6 O at 1.75 to 2.21 Å. At a charge of +2, with four unpaired electrons and 77% of the atoms' spin on one Ir and two O, it has 6 O at 1.84 to 2.00 Å, where Nb had 5 O at 1.75 to 2.12 Å.", "The defect's own relaxation in DD-RSH-CAM gained 0.49 eV at +4, 0.75 eV at +3, 0.57 eV at +2, 0.10 eV at +1, 0.14 eV at 0, 0.11 eV at −1 and 0.23 eV at −2.", "At a charge of +1 the defect can capture an electron from the conduction-band bottom, which frees 2.78 eV. The atoms then move, by 1.7 amu^½ Å in mass-weighted distance, and give 0.92 eV to phonons, so the emission peaks at 1.86 eV. Of that relaxation, 0.30 eV is the correction for the cell's size, mostly for the ions' polarisation beyond it. The motion and its forces are only those within the cell. By the forces that set off that motion, the phonons' mean energy is 78 meV, and so the Huang–Rhys factor is 12. That makes the band 0.63 eV wide at half its height in the cold, and 0.66 eV at 300 K. The two states' parabolas cross 0.95 eV up, which is the classical barrier to capture without light. Any error in DD-RSH-CAM's gap passes into these energies. Stiff modes rule the phonons' mean energy, so the Huang–Rhys factor is a lower bound. This isn't the light of a transition within Ir's own d or f shells, which wasn't calculated. This hybrid's light, as it's calculated here, wasn't checked against measurement.", "Where Ir has a partly filled d or f shell, its levels are less sure, since its starting structures and spins come from semilocal functionals, and a hybrid too can misplace such a shell.", "The charges +2 and −1 are stable by 0.05 eV at most, which is within this method's error, so they may not all be stable.", "The search can miss holes that are trapped on separate anions, and the hybrid was given a further start for them only where its notes say so, on one choice of atoms. So a state with several holes may lie lower than any here, by some tenths of an eV or more, which would move or add levels on the valence band's side."]}, "run_times": ["HSE06 single point, with a search for lower states, in our DFT code, 2 runs (70 atoms): 276 to 902 s each on 8 vCPUs (AMD EPYC).", "HSE06 relaxation, with a search for lower states, in our DFT code, 11 runs (70 atoms): 216 to 6,984 s each on 8 vCPUs (AMD EPYC, Intel Xeon).", "HSE06 band edges of the host in our DFT code (14 atoms): 23 s on 16 vCPUs (AMD EPYC).", "HSE06 relaxation of the host's own cell in our DFT code (14 atoms): 71 s on 8 vCPUs (AMD EPYC).", "HSE06 band edges of the host in our DFT code (14 atoms): 105 s on 8 vCPUs (Intel Xeon).", "DD-RSH-CAM single point, with a search for lower states, in our DFT code, 2 runs (70 atoms): 458 to 761 s each on 8 vCPUs (AMD EPYC, Intel Xeon).", "DD-RSH-CAM relaxation, with a search for lower states, in our DFT code, 11 runs (70 atoms): 336 to 13,965 s each on 8 vCPUs (AMD EPYC, Intel Xeon).", "DD-RSH-CAM band edges of the host in our DFT code (14 atoms): 26 s on 16 vCPUs (AMD EPYC).", "DD-RSH-CAM relaxation of the host's own cell in our DFT code (14 atoms): 243 s on 8 vCPUs (Intel Xeon).", "DD-RSH-CAM band edges of the host in our DFT code (14 atoms): 176 s on 8 vCPUs (Intel Xeon).", "HSE06 single point of a reference in our DFT code, 2 runs (1 atoms): 20 s each on 8 vCPUs (AMD EPYC).", "r²SCAN single point, with a search for lower states, in our DFT code, 8 runs (70 atoms): 89 to 342 s each on 8 vCPUs (AMD EPYC, Intel Xeon).", "r²SCAN single point of a reference in our DFT code, 2 runs (1 atoms): 5 to 15 s each on 8 vCPUs (AMD EPYC, Intel Xeon).", "G₀W₀ of the host in our DFT code (14 atoms): 38 s on 16 vCPUs (Intel Xeon).", "G₀W₀ of a doped supercell in our DFT code, 2 runs (70 atoms): 62 to 66 s each on 16 vCPUs (AMD EPYC)."]}